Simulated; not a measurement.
{"formula": "Ca2HfO4", "space_group": "Pbam", "property": "point defect", "of": {"defect": "N on O's site", "site": ["O", "4g", 0.2278, 0.0444, 0]}, "method": {"name": "r²SCAN supercell at one k-point, searched from several starting structures in PBEsol, relaxed in VASP, given its energies by single points in our DFT code, corrected for its size, and set against HSE06's band edges", "program": "VASP 6.6.1 for the supercells' structures, with our DFT code for their energies, our DFT code for the band edges and the permittivity, and pydefect 0.10.1 for the correction", "known_error": "Twenty-four acceptors' levels were 0.26 eV from measured ones on average, and mostly too deep; formation energies were 0.5 eV off for Schottky and Frenkel pairs, nearly all in halides, and a like calculation of neutral oxygen vacancies was 0.8 eV off. All those tests but the oxygen vacancies' had VASP's energies for the supercells, and not our DFT code's. The cells weren't relaxed again in our DFT code, which would usually change the energies only slightly. A capture's relaxation and emission peak are more sensitive to that."}, "notes": ["The remaining notes are on the crystal's structure and ground state.", "The gap in r²SCAN is typically 20 to 30% too narrow, by our tests."], "caution": "The crystal's structure or ground state is in some doubt; see the notes after the results.", "structure": {"cell": {"a": 5.709, "b": 9.847, "c": 3.263}, "sites": [["Ca", "4g", 0.0668, 0.3195, 0], ["Hf", "2b", 0, 0, 0.5], ["O", "4g", 0.2278, 0.0444, 0], ["O", "4h", 0.1378, 0.8065, 0.5]], "relaxed_in": "r²SCAN", "starting_structure": "a calculated one from the Materials Project"}, "values": {"host_band_gap_eV": 5.47, "stable_charges": null, "transition_levels": [{"charges": "+3/+2", "above_valence_band_eV": null, "below_conduction_band_eV": null}, {"charges": "+2/+1", "above_valence_band_eV": null, "below_conduction_band_eV": null}, {"charges": "+1/0", "above_valence_band_eV": null, "below_conduction_band_eV": null}, {"charges": "0/-1", "above_valence_band_eV": 1.92, "below_conduction_band_eV": 3.54}], "formation_energy_with_fermi_level_at_valence_band_top_eV": {"+3": null, "+2": 0.2, "+1": null, "0": 2.17, "-1": 4.09}, "formation_energy_with_fermi_level_in_mid_gap_eV": 1.36, "growth_for_these_energies": {"favours_the_defect": "most", "chemical_potentials_from_elements_at_0_K_eV": {"N": -1.03, "O": -4.35}, "in_equilibrium_with": ["N₂ gas at 1000 K and 1 bar", "solid CaHfO₃ from the Materials Project", "solid CaHfN₂ from the Materials Project"]}, "unpaired_electrons": {"+3": null, "+2": 1, "+1": null, "0": 1, "-1": 0}, "capture_of_a_carrier": {"charge_before": 0, "captures": "electron", "zero_phonon_line_eV": 3.54, "relaxation_energy_eV": 1.33, "mean_phonon_energy_meV": 50, "huang_rhys_factor": null, "classical_barrier_to_nonradiative_capture_eV": null, "emission_peak_if_radiative_eV": 2.21, "emission_width_at_300_K_eV": 0.7}}, "ground_state": {"method": "r²SCAN", "program": "our DFT code", "energy_above_hull_meV_per_atom": 3, "magnetic_order": "none"}, "notes_on_the_results": {"notes": ["Charges from +3 to −1 were calculated, in a supercell of 84 atoms whose images lie 11.3 Å apart. There, at one mean-value k-point, away from Γ, VASP relaxed 20 defect structures with PBEsol, and then, with r²SCAN, the best at each charge that the defect held. A relaxation stops, often at its first step in the second functional, once it is predicted to gain under 4 meV more in the first or 8 meV in the second, and that gain is counted. One that runs out of steps may have up to 50 meV left. The size correction (after Kumagai and Oba) uses a static permittivity of 12 to 23 by axis. Of two sites it is on the one that is lowest at a charge of −1, by 0.67 eV in PBEsol. Its other charges were started only there, and on another site its levels may differ.", "Aligned by the mean electrostatic potential, HSE06's valence-band top lies 0.73 eV below r²SCAN's, and its conduction-band bottom 0.34 eV above r²SCAN's, whose gap is 4.40 eV with the supercell's settings. These values leave out spin–orbit coupling, which hardly changes the ground state's gap. Unless it is said below, a deep level stays put while those edges move, so its depth changes by that edge's shift.", "The formation energies and levels are from single points in our DFT code with r²SCAN, at the same k-point, on the structures that VASP relaxed: the perfect cell's and the defect's at charges of +3, +2, +1, 0 and −1. The elements' energies are our DFT code's too, as the chemical potentials are. The structures, the spins, the orbitals that decide which states count and the relaxation that follows a capture are VASP's. So are r²SCAN's own gap and band edges above, and the energy by which the perfect crystal traps a carrier, which therefore compares only roughly with the energies here.", "At a charge of −1, it has 2 Hf at 2.05 Å and 2 Ca at 2.34 to 2.47 Å, where O had 2 Hf at 2.13 Å and 2 Ca at 2.35 to 2.51 Å. At a charge of 0, with one unpaired electron and 70% of the atoms' spin on one N, it has 2 Hf at 2.19 Å and 2 Ca at 2.40 to 2.52 Å, where O had 2 Hf at 2.13 Å and 2 Ca at 2.35 to 2.51 Å. At a charge of +1, with two unpaired electrons and 71% of the atoms' spin on one N, it has 2 Hf at 2.30 Å, 2 Ca at 2.54 to 2.67 Å and 1 O at 2.63 Å, where O had 2 Hf at 2.13 Å, 2 Ca at 2.35 to 2.51 Å and 1 O at 2.74 Å. At a charge of +2, with one unpaired electron and 65% of the atoms' spin on one N, it has 1 O at 1.45 Å and 2 Hf at 2.15 Å, where O had 2 Hf at 2.13 Å and 2 Ca at 2.35 to 2.51 Å (of which 2 Ca are now 2.83 to 3.20 Å away), and lies 0.7 Å off the site. At a charge of +3, it has 1 O at 1.29 Å and 2 Hf at 2.12 Å, where O had 2 Hf at 2.13 Å and 2 Ca at 2.35 to 2.51 Å (of which 2 Ca are now 3.28 to 4.11 Å away), and lies 1.5 Å off the site.", "These energies put the crystal 3 meV per atom above its competing phases of other formulas, which is within the functional's error, so it is taken as level with them, which narrows the chemical potentials' range or fixes them.", "At a charge of 0 the defect can capture an electron from the conduction-band bottom, which frees 3.54 eV. The atoms then move, by 3.0 amu^½ Å in mass-weighted distance, and give 1.33 eV to phonons, so the emission peaks at 2.21 eV. Of that relaxation, 0.41 eV is the correction for the cell's size, mostly for the ions' polarisation beyond it. The motion and its forces are only those within the cell. By the forces that set off that motion, the phonons' mean energy is 50 meV. That makes the band 0.61 eV wide at half its height in the cold, and 0.70 eV at 300 K. The classical barrier to capture and the Huang–Rhys factor are too sensitive to the small forces that were left on the initial structure to be given. Any error in HSE06's gap passes into these energies. Stiff modes rule the phonons' mean energy, so a Huang–Rhys factor made from it would be a lower bound. In our tests in GaN, this method's emission peaks were 0.15 to 0.9 eV too low.", "N₂ and O₂ are taken as no richer than at 1000 K and 1 bar, and all else is at 0 K. With the Fermi level near enough to the valence-band top, or less than 1.38 eV below the conduction-band bottom, its energy is below zero, so it would form until it had pushed the Fermi level back.", "By this method, the last hole at a charge of +3 is bound hardly more deeply, if at all, than one that traps itself in the perfect crystal, which gains 0.45 eV with its self-interaction avoided. So it may belong or pass to the host, and that charge may not be stable. The charge +2 came out stable by no more than this method's error, so it may not be stable at all. Each charge's spin was chosen at a k-point that splits degenerate levels, and in PBEsol unless another came close there, so a higher one may be the true one. Only the nearest neighbours are listed, so longer bonds may be left out. HSE06 often makes so wide a gap too narrow, by a few tenths of an eV or, in the widest, by over 2 eV, so levels may lie further from one edge or both than is given, and one just inside the true gap may be missed. The edges' error also passes into the formation energies of charged states, and of those with a shallow or localised carrier.", "With two or more holes, this defect may have a lower structure than the search found, since the atoms around it can then bond or move in more ways than were tried. So the values that this is likeliest to change aren't given, and the others are for the structures that were found.", "The remaining notes are on the crystal's structure and ground state.", "Learned potentials relaxed some other structures of this formula and put them higher, and DFT didn't calculate them, so one may still be lower."]}, "run_times": {"this_property": ["Our DFT code, r²SCAN single point, 7 runs: from 6 s (14 atoms, 60 k-points) to 92 s (84 atoms, 1 k-point, spin-polarised, charged cell) on 4 vCPUs, summing to 5.4 min.", "Our DFT code, HSE06 single point with band energies (14 atoms, 30 k-points, bands at 2 k-points): 39 s on 16 vCPUs (AMD EPYC).", "Our DFT code, r²SCAN single point with band energies (14 atoms, 135 k-points, bands at 4 k-points): 11 s on 4 vCPUs (AMD EPYC).", "Our DFT code, r²SCAN DFPT Γ-point phonons, permittivity and Born charges with their ground state (14 atoms, 60 k-points, further k-points of its own for the field's response): 1.9 min on 4 vCPUs (Intel Xeon 6975P-C).", "pydefect, finite-size charge corrections, 23 runs: 2 to 3 s each on 4 vCPUs, summing to 51 s.", "Its runs, timed or not, include those on the perfect crystal, and any on an element, but not those behind its hull of competing phases."]}}